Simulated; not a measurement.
{"formula": "Fe4CoAl5", "space_group": "P4/mmm", "property": "magnetic ground state among collinear orders", "method": {"name": "r²SCAN", "program": "dft", "known_error": "On metals of V to Ni other than oxides and halides in our tests, it told rightly whether a magnet has a net moment or is an antiferromagnet in 82 of 96, made strong magnets' net moments 14% too large on average, and gave moments to 13 of 22 that have no magnetic order. Its competing phases and elements may have used one too. Put on one zero, their energies agreed within 0.13 meV per atom in nine of ten, but about one magnetic run in fifty ended in another state."}, "notes": ["The moments are spins alone, and a site's is that within a sphere whose radius is about 0.4 of its atom's shortest bond.", "A label such as Fe1 counts that element's sites, in the structure's order.", "r²SCAN puts the magnetic metals Cr, Fe and Co too low in energy beside many of their compounds, so one that has been made can seem unstable, most of all where that element is among its competing phases.", "r²SCAN can give a metal moments that are too large, or that the real one lacks, and can choose the wrong order."], "caution": "Some of these results are doubtful; see the notes after them.", "values": {"magnetic_order": "antiferromagnetic", "kind_of_order_is_decided_in_this_method": true, "net_moment_μB_per_formula_unit": 0.0, "site_moments_μB": {"Fe1": [2.13, -2.13], "Fe2": [2.18, -2.18], "Co": [0.67, -0.67]}, "list_of_orders": [{"order": "the ground state's order (spins opposed in all of the Fe1–Fe1 pairs at 2.76 Å, none of the Fe1–Fe2 pairs at 3.32 Å, none of the Fe2–Fe2 pairs at 3.33 Å and none of the Fe1–Fe1 pairs at 6.24 Å)", "energy_meV_per_magnetic_atom": -64}, {"order": "spins opposed in all of the Fe1–Fe1 pairs at 2.76 Å, none of the Fe1–Fe2 pairs at 3.32 Å, none of the Fe2–Fe2 pairs at 3.33 Å and all of the Fe1–Fe1 pairs at 6.24 Å", "energy_meV_per_magnetic_atom": -31}, {"order": "spins opposed in none of the Fe1–Fe1 pairs at 2.76 Å, all of the Fe1–Fe2 pairs at 3.32 Å, none of the Fe2–Fe2 pairs at 3.33 Å and none of the Fe1–Fe1 pairs at 6.24 Å", "energy_meV_per_magnetic_atom": -10.4}, {"order": "parallel spins", "energy_meV_per_magnetic_atom": 0}]}, "structure": {"cell": {"a": 2.756, "c": 16.216}, "sites": [["Fe", "2g", 0, 0, 0.1924], ["Fe", "2g", 0, 0, 0.3973], ["Co", "1a", 0, 0, 0], ["Al", "1d", 0.5, 0.5, 0.5], ["Al", "2h", 0.5, 0.5, 0.0905], ["Al", "2h", 0.5, 0.5, 0.2947]], "relaxed_in": "r²SCAN", "starting_structure": "a calculated one from the Alexandria database"}, "ground_state": {"method": "r²SCAN", "program": "dft", "energy_above_hull_meV_per_atom": 15}, "notes_on_the_results": {"notes": ["By their coarse meshes of k-points, the list's energies can be several meV off.", "Spins are opposed in all of the Co–Co pairs at 2.76 Å and in all of the Fe1–Fe1 pairs at 2.76 Å. The spins form alternating (110) layers, 1.9 Å apart.", "This is the lowest state found from 46 collinear starts. The list's distances and energies, per Fe or Co atom, are from rougher runs with fewer k-points, on one structure close to the final one. With the two compared states relaxed and with the full k-points, this state lies 51 meV per Fe or Co atom below parallel spins. The list leaves out further states, from −5.9 up."]}}